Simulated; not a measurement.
{"series": "Guests put into the same voids of amorphous Ta₇₅Si₂₅, in which only the guest changes", "guest": "Cu", "host": "amorphous Ta₇₅Si₂₅", "what": "One extra Cu atom, put in turn into each cell's roomiest void and the roomiest that lies 4.5 Å or more from that, and the lowest way that was found out of the place in which it comes to rest. That can be the site of a host atom, which it has pushed away. These are single hops, often uphill or with neighbours moving too, and not a path across the film.", "method": "Plane-wave PAW DFT in our DFT code, in neutral cells at the host's own lattice, with a Gaussian smearing of 0.1 eV and no vibrational terms. r²SCAN relaxed the atoms to about 0.025 eV/Å, and ran climbing-image elastic bands to 0.06, at the one k-point (¼, ¼, ¼) and without the program's default test that a top has only one unstable direction. Its energies are single points with a search for lower electronic states, on a shifted 2×2×2 mesh, with a smooth cutoff centred on 510 eV, and are extrapolated to no smearing. PBEsol and RPBE have the same structures, scaled to the host's volume in that functional, with no relaxation or search of their own, so a very low barrier can come out negative. They start from r²SCAN's state, or for a foreign guest from V to Ni afresh, with a moment on it.", "search": "The learned potential PET-MAD-S 1.6 let the guest fall, up to six times, to any lower state that it found within 2 Å or behind a barrier under 0.3 eV. It then pulled it in up to 16 directions until it rested in a well 2 Å or more away, and relaxed up to six of those paths. r²SCAN ran up to four of the lowest. From r²SCAN's start, the learned potential PET-MAD then made bands to up to 32 points around the guest, and r²SCAN ran up to three of the lowest. Where r²SCAN met a lower start, both searches proposed again from there, for up to six rounds in all. r²SCAN's lowest band from the last start that moves the guest 1.8 Å or more is given, with any that ends in a well preferred.", "definitions": "The solution energy is the cell's with the guest, less the host's and that of an atom of the guest's element. Where the host relaxed to a lower state once the guest was taken out, that state is the reference (host_settled_by_eV). The barrier is the path's top over its start, and the top over the element is the sum of those two. Any settling of the glass along the path counts in its top and end. An element's reference is its crystal, relaxed in each functional: face-centred cubic Cu. A rate is (kT/h) exp(−barrier/kT), with that prefactor assumed, for a guest that is already at the start. It ignores the hop back, and so is no rate of diffusion. Neighbours lie within 0.45 Å of the sum of the two covalent radii. Charges and volumes are Bader's, and are null where the program warned of unstable basins at or beside the guest, and for Be, whose charges proved erratic. Moments are Hirshfeld's, and in a host that is otherwise no magnet a small one on the cell alone may be an artefact. atoms_near lists those within 3.6 Å of the guest, by their x, y and z from it in Å. band is at the one k-point, and gives each image's distance of the guest from its start in Å, and its energy in eV. Of the other bands, an unfinished one was usually stopped as too high, so its top is no saddle, and one to no well ends under 0.05 eV below its top. band's_warnings are the program's own codes. estimated_change_at_a_relaxed_volume_eV comes from the pressures and the bulk modulus, and isn't included in any value.", "lab_check": "This missed its check. It rests on three loose measurements of Cu's activation energy, with a mark of 25% on average. The last probably includes the energy of solution, and our mean top over the element is 58% under it. We found no value that we could use for amorphous Ta–N, Ta–Si–N, Ti–Si–N, W–N or a carbide. In 32 scored cases in metallic glasses the same barrier was on average 53% off, and too low in all. So these single hops' barriers and rates shouldn't be taken for those of long-range diffusion. No solution energy was checked.", "known_errors": "Sites differ, so in nitrides and carbides a case's mean solution energy has a standard error of about 0.24 eV (34% of its typical size), and its mean barrier one of 0.23 eV (18%). In other hosts those are 0.16 eV (26%) and 0.18 eV (16%). A missed path leaves a barrier too high, and a missed site leaves a solution energy too high and usually its barrier too low. A settling of the glass that no run exposed counts as binding, and leaves a solution energy too low. The later rounds of the search lowered the first round's top by over 0.1 eV in 161 of 791 voids. In 5% of hops the motion across the top is chiefly the host's, so the barrier of the guest's own step may differ. In 15 cases, a search twice as hard from another seed moved 90 solution energies by a mean of 0.24 eV (31% of their mean size): 22 down and 14 up by over 0.1 eV, and at worst by 2.0. It moved 88 barriers by a mean of 0.29 eV (22% of their mean size): 22 down and 24 up by over 0.1 eV, and at worst by 2.5. It moved those 15 cases' mean barriers by a mean of 0.16 eV (12% of their mean size). Going from the one k-point to the mesh moved 1309 barriers of voids and vacancies by a mean of 0.05 eV (5% of their mean size), and a 3×3×3 mesh then moved 16 voids' barriers by a mean of 0.02 eV (1% of their mean size). VASP's r²SCAN, on the same structures, differed from 23 barriers by a mean of 0.005 eV (0.5% of their mean size). The test of a top's order left 13 voids' barriers unchanged, 12 of them in metallic glasses. Three more, in trial cells of nitrides, gave no comparison, as the repeat found a lower start. No larger cell was tried.", "the_host": {"cells": "3 periodic cells with no surface, chosen from four or five for a low energy and no strong Bragg peak, though so small a cell can be partly ordered or demixed. Learned potentials quenched them from the melt (NEP89, under 1 GPa, at about 4 and 60 K/ps). The learned PET-MAD-S 1.6 annealed each briefly and kept whichever of 770 or more local disturbances, swaps of unlike atoms among them, lowered it, and r²SCAN relaxed it to about zero stress. Such a glass can still settle further, and a deposited film can be more porous, less pure or crystalline.", "atoms_in_a_cell": {"Si": 25, "Ta": 75}, "in_r²SCAN_without_spin": {"density_g_cm3": 13.92, "one_cell's_rough_bulk_modulus_GPa": 210, "states_at_the_Fermi_level_per_eV_and_atom": 0.59, "mean_Bader_charges_e": {"Si": -1.31, "Ta": 0.44}}}, "over_the_voids": {"solution_energy_eV": {"count": 6, "mean": {"r²SCAN": 0.76, "PBEsol": 0.71, "RPBE": 0.8}, "r²SCAN's_range": [0.55], "r²SCAN's_standard_error": 0.08, "methods'_agreement_beyond_0.05_eV": {"on_each_member's_sign": {"agree": 6, "disagree": 0}, "on_each_pair's_order": {"agree": 11, "disagree": 1, "too_close_to_tell": 3}}}, "barrier_eV": {"count": 6, "mean": {"r²SCAN": 0.97, "PBEsol": 0.93, "RPBE": 0.87}, "r²SCAN's_range": [0.77, 1.27], "r²SCAN's_standard_error": 0.07, "methods'_agreement_beyond_0.05_eV": {"on_each_member's_sign": {"agree": 6, "disagree": 0}, "on_each_pair's_order": {"agree": 11, "disagree": 0, "too_close_to_tell": 4}}}, "top_over_the_element_eV": {"count": 6, "mean": {"r²SCAN": 1.73, "PBEsol": 1.64, "RPBE": 1.67}, "r²SCAN's_range": [1.6, 2.0], "r²SCAN's_standard_error": 0.06, "methods'_agreement_beyond_0.05_eV": {"on_each_member's_sign": {"agree": 6, "disagree": 0}, "on_each_pair's_order": {"agree": 11, "disagree": 1, "too_close_to_tell": 3}}}}, "voids": [{"cell": 1, "solution_energy_eV": {"r²SCAN": 0.76, "PBEsol": 0.73, "RPBE": 0.83}, "barrier_eV": {"r²SCAN": 0.87, "PBEsol": 0.84, "RPBE": 0.72}, "top_over_the_element_eV": {"r²SCAN": 1.63, "PBEsol": 1.57, "RPBE": 1.56}, "end_over_start_eV": {"r²SCAN": 0.31, "PBEsol": 0.36, "RPBE": 0.23}, "log10_of_the_hop's_rate_per_s": {"100 °C": {"r²SCAN": 1.2, "PBEsol": 1.5, "RPBE": 3.1, "spread": 1.9}, "400 °C": {"r²SCAN": 6.6, "PBEsol": 6.8, "RPBE": 7.7, "spread": 1.1}}, "in_r²SCAN": {"start's_distance_from_the_void_Å": 0.2, "at_the_start": {"neighbours": {"Si": {"count": 2, "shortest_Å": 2.34, "mean_Å": 2.35}, "Ta": {"count": 7, "shortest_Å": 2.44, "mean_Å": 2.62}}, "charge_e": -1.04, "volume_Å³": 13.5, "moment_μB": 0.0, "atoms_near": "Si -1.91 0.68 -1.18; Si 0.99 1.39 1.61; Ta 0.15 -1.14 2.15; Ta 0.09 -0.72 -2.34; Ta 2.42 0.55 -0.47; Ta -1.63 -1.97 -0.14; Ta -1.64 1.44 1.46; Ta 0.20 2.53 -0.79; Ta 0.91 -2.93 -0.40; Si 2.58 -1.58 -1.61"}, "host_atoms_displaced_over_1_Å_at_the_start": {}, "rise_in_the_cell's_pressure_on_insertion_GPa": 1.43, "estimated_change_at_a_relaxed_volume_eV": {"solution_energy": -0.05, "barrier": -0.02}, "at_the_top": {"neighbours": {"Si": {"count": 1, "shortest_Å": 2.19, "mean_Å": 2.19}, "Ta": {"count": 9, "shortest_Å": 2.44, "mean_Å": 2.87}}, "charge_e": -0.9, "volume_Å³": 14.5, "moment_μB": 0.0, "atoms_near": "Si -0.78 1.39 -1.51; Ta -0.29 -2.39 -0.37; Ta -0.42 2.09 1.33; Ta 1.53 -0.79 1.82; Ta 1.19 -0.40 -2.25; Ta -1.30 -1.54 2.21; Ta -2.93 0.87 0.31; Ta -1.88 -0.78 -2.40; Ta 1.45 2.73 -0.87; Si 2.19 1.79 1.57; Si -2.72 -1.85 0.02; Ta 3.29 0.72 -0.39; Ta 2.39 -2.44 -0.63"}, "moving_most_across_the_top": "the guest", "at_the_end": {"neighbours": {"Si": {"count": 2, "shortest_Å": 2.24, "mean_Å": 2.35}, "Ta": {"count": 7, "shortest_Å": 2.41, "mean_Å": 2.67}}, "charge_e": -1.01, "volume_Å³": 14.2, "moment_μB": 0.0}, "jump_Å": 2.18, "neighbours_left_behind": 4, "other_atoms_that_moved_over_1_Å": [], "band": [[0.0, 0.0], [0.2, 0.1], [0.5, 0.48], [0.8, 0.85], [1.3], [1.7, 0.84], [2.0, 0.54], [2.2, 0.47]], "other_bands'_tops_eV": ["0.99", "0.99", "1.99 (unfinished)"], "moved_with_spin": false, "rise_in_the_cell's_pressure_from_start_to_top_GPa": 0.2}}, {"cell": 1, "solution_energy_eV": {"r²SCAN": 0.83, "PBEsol": 0.75, "RPBE": 0.79}, "barrier_eV": {"r²SCAN": 0.77, "PBEsol": 0.74, "RPBE": 0.75}, "top_over_the_element_eV": {"r²SCAN": 1.6, "PBEsol": 1.49, "RPBE": 1.54}, "end_over_start_eV": {"r²SCAN": 0.72, "PBEsol": 0.72, "RPBE": 0.63}, "log10_of_the_hop's_rate_per_s": {"100 °C": {"r²SCAN": 2.5, "PBEsol": 2.9, "RPBE": 2.7, "spread": 0.4}, "400 °C": {"r²SCAN": 7.4, "PBEsol": 7.6, "RPBE": 7.5, "spread": 0.2}}, "in_r²SCAN": {"start's_distance_from_the_void_Å": 0.8, "at_the_start": {"neighbours": {"Si": {"count": 3, "shortest_Å": 2.23, "mean_Å": 2.36}, "Ta": {"count": 7, "shortest_Å": 2.47, "mean_Å": 2.76}}, "charge_e": -0.79, "volume_Å³": 13.3, "moment_μB": 0.0}, "host_atoms_displaced_over_1_Å_at_the_start": {}, "rise_in_the_cell's_pressure_on_insertion_GPa": 1.36, "estimated_change_at_a_relaxed_volume_eV": {"solution_energy": -0.05, "barrier": -0.02}, "at_the_top": {"neighbours": {"Si": {"count": 2, "shortest_Å": 2.21, "mean_Å": 2.29}, "Ta": {"count": 6, "shortest_Å": 2.44, "mean_Å": 2.62}}, "charge_e": -0.95, "volume_Å³": 13.6, "moment_μB": 0.0, "atoms_near": "Si -1.27 -0.89 -1.58; Si 0.02 2.04 1.20; Ta 2.19 0.37 1.00; Ta 0.89 1.43 -1.78; Ta -2.26 -0.54 0.84; Ta 0.37 -2.53 0.08; Ta -0.20 -0.04 2.73; Ta 2.06 -1.13 -1.95; Si 2.87 -2.09 0.48; Ta -2.09 1.37 -2.59"}, "moving_most_across_the_top": "the guest", "at_the_end": {"neighbours": {"Si": {"count": 1, "shortest_Å": 2.36, "mean_Å": 2.36}, "Ta": {"count": 9, "shortest_Å": 2.47, "mean_Å": 2.82}}, "charge_e": -0.66, "volume_Å³": 13.6, "moment_μB": 0.0}, "jump_Å": 2.37, "neighbours_left_behind": 5, "other_atoms_that_moved_over_1_Å": ["Si 1.1"], "band": [[0.0, 0.0], [0.2, 0.29], [0.2, 0.29], [0.0, 0.02], [0.3, 0.27], [1.4, 0.78], [2.2, 0.47], [2.3, 0.62], [2.4, 0.69], [2.4, 0.66]], "band's_warnings": ["neb_end_point"], "other_bands'_tops_eV": ["0.78", "2.08 (unfinished)", "2.46 (unfinished)"], "moved_with_spin": false, "rise_in_the_cell's_pressure_from_start_to_top_GPa": 0.31}}, {"cell": 2, "solution_energy_eV": {"r²SCAN": 0.55, "PBEsol": 0.49, "RPBE": 0.59}, "barrier_eV": {"r²SCAN": 1.27, "PBEsol": 1.19, "RPBE": 1.11}, "top_over_the_element_eV": {"r²SCAN": 1.82, "PBEsol": 1.68, "RPBE": 1.7}, "end_over_start_eV": {"r²SCAN": 0.86, "PBEsol": 0.94, "RPBE": 0.77}, "log10_of_the_hop's_rate_per_s": {"100 °C": {"r²SCAN": -4.2, "PBEsol": -3.2, "RPBE": -2.1, "spread": 2.1}, "400 °C": {"r²SCAN": 3.7, "PBEsol": 4.2, "RPBE": 4.8, "spread": 1.1}}, "host_settled_by_eV": {"r²SCAN": 0.09}, "in_r²SCAN": {"start's_distance_from_the_void_Å": 0.5, "at_the_start": {"neighbours": {"Si": {"count": 4, "shortest_Å": 2.24, "mean_Å": 2.43}, "Ta": {"count": 6, "shortest_Å": 2.45, "mean_Å": 2.76}}, "charge_e": -0.74, "volume_Å³": 12.8, "moment_μB": 0.0, "atoms_near": "Si 1.59 0.26 -1.55; Si 0.59 2.13 0.94; Ta -1.40 -1.98 -0.36; Si -2.37 0.60 0.21; Ta 2.20 0.09 1.34; Ta -0.89 1.81 -1.63; Si 0.53 -2.00 1.59; Ta -1.11 -0.02 2.45; Ta 1.59 -2.37 -0.85; Ta -0.11 -1.22 -3.00"}, "host_atoms_displaced_over_1_Å_at_the_start": {}, "rise_in_the_cell's_pressure_on_insertion_GPa": 1.23, "estimated_change_at_a_relaxed_volume_eV": {"solution_energy": -0.04, "barrier": -0.01}, "at_the_top": {"neighbours": {"Si": {"count": 3, "shortest_Å": 2.4, "mean_Å": 2.54}, "Ta": {"count": 7, "shortest_Å": 2.49, "mean_Å": 2.81}}, "charge_e": -0.7, "volume_Å³": 14.1, "moment_μB": 0.0, "atoms_near": "Si 0.50 2.33 -0.24; Si 0.91 -1.32 -1.88; Ta 1.82 -1.52 0.74; Ta -1.94 1.51 0.78; Ta -1.27 0.29 -2.30; Si -2.61 -0.76 -0.35; Ta -1.39 -1.50 1.85; Ta 1.47 1.25 -2.21; Ta 0.42 0.54 2.90; Ta 2.79 1.53 0.75; Ta -1.34 -3.12 -0.91"}, "moving_most_across_the_top": "Si, 2.4 Å from the guest", "at_the_end": {"neighbours": {"Si": {"count": 1, "shortest_Å": 2.4, "mean_Å": 2.4}, "Ta": {"count": 9, "shortest_Å": 2.53, "mean_Å": 2.87}}, "charge_e": -0.69, "volume_Å³": 14.9, "moment_μB": 0.0}, "jump_Å": 2.39, "neighbours_left_behind": 6, "other_atoms_that_moved_over_1_Å": ["Si 2.6"], "band": [[0.0, 0.0], [0.5, 0.23], [0.8, 0.39], [1.0, 0.61], [1.3, 1.04], [1.6], [2.1], [2.4, 0.83]], "other_bands'_tops_eV": ["1.21", "1.69 (unfinished)", "1.76 (unfinished)", "2.23 (unfinished)"], "moved_with_spin": false, "rise_in_the_cell's_pressure_from_start_to_top_GPa": 0.17}}, {"cell": 2, "solution_energy_eV": {"PBEsol": 1.05, "RPBE": 1.11}, "barrier_eV": {"r²SCAN": 0.92, "PBEsol": 0.84, "RPBE": 0.77}, "top_over_the_element_eV": {"r²SCAN": 2.0, "PBEsol": 1.88, "RPBE": 1.88}, "end_over_start_eV": {"r²SCAN": 0.77, "PBEsol": 0.7, "RPBE": 0.7}, "log10_of_the_hop's_rate_per_s": {"100 °C": {"r²SCAN": 0.4, "PBEsol": 1.6, "RPBE": 2.5, "spread": 2.1}, "400 °C": {"r²SCAN": 6.2, "PBEsol": 6.9, "RPBE": 7.4, "spread": 1.2}}, "host_settled_by_eV": {"r²SCAN": 0.09}, "in_r²SCAN": {"start's_distance_from_the_void_Å": 0.7, "at_the_start": {"neighbours": {"Si": {"count": 3, "shortest_Å": 2.22, "mean_Å": 2.39}, "Ta": {"count": 7, "shortest_Å": 2.43, "mean_Å": 2.76}}, "charge_e": -0.84, "volume_Å³": 13.4, "moment_μB": 0.0, "atoms_near": "Si 0.98 0.17 1.99; Ta -2.19 -1.01 0.28; Si -1.76 1.71 -0.19; Si 1.46 -1.10 -1.70; Ta 0.18 1.19 -2.20; Ta 2.60 0.54 0.05; Ta 0.75 -2.60 0.61; Ta 0.74 2.68 0.29; Ta -1.05 -1.77 -2.11; Ta -1.18 1.71 2.45; Ta -0.37 -1.67 3.06"}, "host_atoms_displaced_over_1_Å_at_the_start": {}, "rise_in_the_cell's_pressure_on_insertion_GPa": 1.47, "estimated_change_at_a_relaxed_volume_eV": {"solution_energy": -0.06, "barrier": 0.0}, "at_the_top": {"neighbours": {"Si": {"count": 3, "shortest_Å": 2.37, "mean_Å": 2.61}, "Ta": {"count": 7, "shortest_Å": 2.37, "mean_Å": 2.75}}, "charge_e": -0.67, "volume_Å³": 13.6, "moment_μB": 0.0}, "moving_most_across_the_top": "the guest", "at_the_end": {"neighbours": {"Si": {"count": 1, "shortest_Å": 2.36, "mean_Å": 2.36}, "Ta": {"count": 7, "shortest_Å": 2.31, "mean_Å": 2.63}}, "charge_e": -1.09, "volume_Å³": 14.7, "moment_μB": 0.0}, "jump_Å": 2.01, "neighbours_left_behind": 5, "other_atoms_that_moved_over_1_Å": [], "band": [[0.0, 0.0], [0.2, 0.11], [0.4, 0.35], [0.6, 0.78], [1.1], [1.7, 0.88], [2.0, 0.8]], "other_bands'_tops_eV": ["1.03", "1.03", "1.03", "1.21", "1.50", "1.50"], "moved_with_spin": false, "rise_in_the_cell's_pressure_from_start_to_top_GPa": 0.06}}, {"cell": 3, "doubts": ["Some of these results are doubtful; see the notes after them."], "solution_energy_eV": {"r²SCAN": 0.76, "PBEsol": 0.74, "RPBE": 0.87}, "barrier_eV": {"r²SCAN": 0.96, "PBEsol": 0.91, "RPBE": 0.88}, "top_over_the_element_eV": {"r²SCAN": 1.73, "PBEsol": 1.64, "RPBE": 1.75}, "end_over_start_eV": {"r²SCAN": 0.36, "PBEsol": 0.25, "RPBE": 0.26}, "log10_of_the_hop's_rate_per_s": {"100 °C": {"r²SCAN": -0.1, "PBEsol": 0.7, "RPBE": 1.0, "spread": 1.1}, "400 °C": {"r²SCAN": 5.9, "PBEsol": 6.4, "RPBE": 6.5, "spread": 0.6}}, "in_r²SCAN": {"start's_distance_from_the_void_Å": 0.6, "at_the_start": {"neighbours": {"Si": {"count": 1, "shortest_Å": 2.74, "mean_Å": 2.74}, "Ta": {"count": 8, "shortest_Å": 2.42, "mean_Å": 2.59}}, "charge_e": -1.23, "volume_Å³": 14.4, "moment_μB": 0.0}, "host_atoms_displaced_over_1_Å_at_the_start": {}, "rise_in_the_cell's_pressure_on_insertion_GPa": 1.35, "estimated_change_at_a_relaxed_volume_eV": {"solution_energy": -0.05, "barrier": -0.02}, "at_the_top": {"neighbours": {"Ta": {"count": 7, "shortest_Å": 2.39, "mean_Å": 2.64}}, "charge_e": -0.98, "volume_Å³": 15.7, "moment_μB": 0.0, "atoms_near": "Ta -1.65 -1.66 -0.48; Ta 1.54 1.98 0.20; Ta -0.55 1.44 -2.03; Ta 1.65 -1.93 -0.28; Ta 1.47 -0.29 2.08; Ta -1.43 2.08 0.86; Ta 0.14 -1.19 -2.96; Si 3.48 0.16 0.07; Si -2.24 -0.47 -2.64; Ta -2.87 -0.93 1.79; Ta -0.44 -3.06 1.76"}, "moving_most_across_the_top": "the guest", "at_the_end": {"neighbours": {"Si": {"count": 2, "shortest_Å": 2.29, "mean_Å": 2.29}, "Ta": {"count": 7, "shortest_Å": 2.43, "mean_Å": 2.69}}, "charge_e": -0.94, "volume_Å³": 13.9, "moment_μB": 0.0}, "jump_Å": 3.84, "neighbours_left_behind": 6, "other_atoms_that_moved_over_1_Å": ["Ta 1.1"], "band": [[0.0, 0.0], [0.2, 0.67], [0.9], [2.0, 0.3], [2.8, -0.14], [3.1, -0.27], [3.2, -0.58], [3.2, -0.31], [3.0, 0.28], [3.2, 0.42], [3.8, 0.37]], "band's_warnings": ["neb_end_point"], "other_bands'_tops_eV": ["1.08", "1.08", "1.52 (unfinished)", "1.81 (unfinished)", "1.97 (unfinished)"], "moved_with_spin": false, "rise_in_the_cell's_pressure_from_start_to_top_GPa": 0.3}, "notes_on_the_results": {"doubts": ["Between its ends the band dips 0.6 eV below both, so the barrier isn't that of leaving the lowest state on the way."]}}, {"cell": 3, "solution_energy_eV": {"r²SCAN": 0.56, "PBEsol": 0.5, "RPBE": 0.59}, "barrier_eV": {"r²SCAN": 1.04, "PBEsol": 1.06}, "top_over_the_element_eV": {"r²SCAN": 1.6, "PBEsol": 1.55, "RPBE": 1.58}, "end_over_start_eV": {"r²SCAN": -0.38, "PBEsol": -0.33, "RPBE": -0.37}, "log10_of_the_hop's_rate_per_s": {"100 °C": {"r²SCAN": -1.2, "PBEsol": -1.4, "RPBE": -0.5, "spread": 0.9}, "400 °C": {"r²SCAN": 5.4, "PBEsol": 5.2, "RPBE": 5.7, "spread": 0.5}}, "in_r²SCAN": {"start's_distance_from_the_void_Å": 0.8, "at_the_start": {"neighbours": {"Si": {"count": 2, "shortest_Å": 2.31, "mean_Å": 2.32}, "Ta": {"count": 8, "shortest_Å": 2.53, "mean_Å": 2.73}}, "charge_e": -0.95, "volume_Å³": 13.9, "moment_μB": 0.0}, "host_atoms_displaced_over_1_Å_at_the_start": {"Ta": 1}, "rise_in_the_cell's_pressure_on_insertion_GPa": 1.39, "estimated_change_at_a_relaxed_volume_eV": {"solution_energy": -0.05, "barrier": -0.02}, "at_the_top": {"neighbours": {"Si": {"count": 1, "shortest_Å": 2.33, "mean_Å": 2.33}, "Ta": {"count": 8, "shortest_Å": 2.42, "mean_Å": 2.74}}, "charge_e": -0.93, "volume_Å³": 14.5, "moment_μB": 0.0}, "moving_most_across_the_top": "Si, 2.3 Å from the guest", "at_the_end": {"neighbours": {"Si": {"count": 1, "shortest_Å": 2.42, "mean_Å": 2.42}, "Ta": {"count": 9, "shortest_Å": 2.55, "mean_Å": 2.72}}, "volume_Å³": 14.6, "moment_μB": 0.0}, "jump_Å": 2.32, "neighbours_left_behind": 4, "other_atoms_that_moved_over_1_Å": ["Si 2.6", "Ta 1.3"], "band": [[0.0, 0.0], [0.1, 0.08], [0.2, 0.29], [0.4, 0.71], [0.5, 0.95], [0.8, 0.98], [1.2, 1.06], [1.6], [2.0, 0.83], [2.3, -0.04], [2.3, -0.38]], "other_bands'_tops_eV": ["1.83 (unfinished)", "1.83 (unfinished)", "2.35 (unfinished)", "2.41 (unfinished)"], "moved_with_spin": false, "rise_in_the_cell's_pressure_from_start_to_top_GPa": 0.26}}], "run_times": ["a search for paths on the learned potential PET-MAD-S 1.6 (101 atoms): 4,073 s on 16 vCPUs (AMD EPYC).", "r²SCAN relaxations and elastic bands in our DFT code, for a guest in a void, 13 runs (101 atoms): 38 to 105 s each on one H200.", "searches for saddles and their ends with the learned potential PET-MAD, and not DFT, 6 runs (101 atoms): 1,373 to 3,164 s each on 16 vCPUs (AMD EPYC, Intel Xeon).", "searches for lower electronic states, and single points in r²SCAN, PBEsol and RPBE, in our DFT code, 10 runs (100 to 101 atoms): 44 to 147 s each on one H200.", "a search for paths on the learned potential PET-MAD-S 1.6 (101 atoms): 992 s on 4 vCPUs (Intel Xeon).", "r²SCAN relaxation of an element's crystal in our DFT code (1 atoms): 9 s on 8 vCPUs (AMD EPYC).", "PBEsol relaxation of an element's crystal in our DFT code (1 atoms): 7 s on 8 vCPUs (AMD EPYC).", "RPBE relaxation of an element's crystal in our DFT code (1 atoms): 8 s on 8 vCPUs (AMD EPYC).", "searches for lower electronic states, and single points in r²SCAN, PBEsol and RPBE, in our DFT code (100 atoms): 52 s on one H100."]}